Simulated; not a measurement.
{"material": "amorphous Al₄₅Si₂₅Ge₁₉La₁₁ oxide", "nominal_atomic_percent": {"Al": 16.54, "Ge": 6.99, "La": 4.04, "O": 63.24, "Si": 9.19}, "how_its_cells_were_made": "The learned potential PET-MAD-S 1.6 cooled 6 melts of about 99 atoms (starting temperature 3600 to 4100 K) at 79 to 90 K/ps, with its pressure corrected to DFT's, to 45% of their starting temperature, and then to 300 K in a few ps. VASP, in r²SCAN+rVV10 without spin, then relaxed each glass's atoms and volume at 0 K. Springs kept the hot anions from pairing. So fast a quench leaves more disorder than a real glass has, and the composition may really crystallise or unmix.", "cells": 6, "density": {"method": "The volume that VASP's r²SCAN+rVV10 gave after the learned potential's quench.", "known_error": "It was 4% from the measured density (root mean square) in 45 oxide glasses and dense films.", "g_per_cm3": 3.61}, "thermal_conductivity": {"method": "Calculated by the harmonic theory of Allen and Feldman, in r²SCAN+rVV10 without spin, by our plane-wave PAW DFT code. That relaxed each cell's atoms again at its volume, to 0.003 eV/Å, and found its force constants by perturbation theory, at 500 eV and Γ. They were interpolated to 4×4×4 wavevectors, with the long-ranged forces of the Born charges. A mode's diffusivity sums its couplings to the others by the heat flux, and we gave that sum's delta function a Gaussian's standard deviation of 1.3 to 1.4 meV, which is four spacings of the lower half of the modes. The modes have Bose–Einstein statistics, and the structure is frozen at every temperature. Anharmonicity, the long free paths of sound waves, any electrons' heat and a film's interfaces are left out.", "known_error": "It usually reads low, and it failed its check on films. For about 55 bulk oxide glasses at room temperature, it gave a median 0.8 of the measured value, and 0.65 to 1.1 for eight in ten. About a quarter of those were measured as diffusivities, which we multiplied by our own heat capacities. For 19 oxide and nitride films the median was 0.8 too, but that range was 0.5 to 1.6, and it predicted the changes between one laboratory's films no better than assuming none. In–Zn and In–Ga–Zn oxides read 0.45 to 0.75, and no oxide of Hf or Zr could be checked. Other temperatures are nearly unchecked, and the cold values can be much lower still, as Si₃N₄'s was at 100 K.", "numerical_tests": "In tests on three to fourteen oxide cells each, other k-points, a higher cutoff or HSE06 moved the value at 300 K by under 2%. Twice the atoms moved Al₂O₃'s by 2%, and SiO₂'s by −1 ± 8%. VASP's force constants, with our own sum, agreed within 3% in two cells.", "at_300_k_w_per_m_k": 0.826, "its_standard_error_over_the_cells": 0.02, "by_cell_at_300_k_w_per_m_k": {"1": 0.897, "2": 0.777, "3": 0.835, "4": 0.79, "5": 0.839, "6": 0.818}, "thermal_diffusivity_at_300_k_mm2_per_s": 0.389, "by_temperature_w_per_m_k": {"100 K": 0.388, "150 K": 0.555, "200 K": 0.675, "250 K": 0.762, "300 K": 0.826, "400 K": 0.91, "500 K": 0.959, "600 K": 0.99}}, "minimum_thermal_conductivity": {"method": "Cahill and Pohl's formula, for comparison, with the speeds of sound from Voigt's averages of VASP's r²SCAN+rVV10 elastic constants. For those a learned potential proposed how the ions follow a strain.", "known_error": "For about 75 oxides and nitrides, the value at 300 K was a median 1.0 times the measured one, and 0.7 to 1.6 for eight in ten. Such cells' Young's moduli average about a fifth under the measured ones, so the speeds are probably a tenth low.", "longitudinal_and_transverse_speeds_km_per_s": [5.63, 3.21], "at_300_k_w_per_m_k": 1.1, "at_high_temperature_w_per_m_k": 1.2}, "thermodynamics": {"method": "Our harmonic sums over the same r²SCAN+rVV10 modes of our DFT code, at constant volume.", "known_error": "They weren't checked against measurements. They leave out anharmonicity, expansion, the glass transition and the configurational entropy.", "heat_capacity_j_per_g_k": {"100 K": 0.215, "150 K": 0.337, "200 K": 0.439, "250 K": 0.522, "300 K": 0.589, "400 K": 0.684, "500 K": 0.744, "600 K": 0.782}, "vibrational_entropy_at_300_k_j_per_k_and_mole_of_atoms": 15.9, "zero_point_energy_mev_per_atom": 88.3}, "vibrations": {"method": "Our sums over the same harmonic r²SCAN+rVV10 modes and Allen–Feldman diffusivities of our DFT code, with the cells pooled. A participation ratio is 1 where all atoms share a mode's energy equally.", "known_error": "They weren't checked against measurements. In four cells of various glasses, VASP's wavenumbers agreed within about 5 cm⁻¹ (root mean square). So small a cell describes the lowest band poorly, and overstates a localised mode's participation ratio.", "columns": ["per cent of the modes", "their mean diffusivity in mm²/s", "per cent of the conductivity at 300 K", "their mean participation ratio at Γ", "per cent of the infrared intensity at Γ, by the Born charges of every cell"], "by_wavenumber_per_cm": {"0 to 100": [6.4, 0.652, 16.2, 0.19, 0.9], "100 to 200": [13.5, 0.488, 24.6, 0.39, 3.0], "200 to 300": [14.5, 0.441, 22.1, 0.45, 4.7], "300 to 400": [13.4, 0.376, 15.7, 0.44, 9.1], "400 to 500": [10.8, 0.301, 8.8, 0.4, 9.1], "500 to 600": [9.0, 0.248, 5.0, 0.32, 9.6], "600 to 700": [8.4, 0.223, 3.4, 0.28, 13.3], "700 to 800": [6.6, 0.185, 1.8, 0.2, 12.2], "800 to 900": [5.8, 0.128, 0.8, 0.12, 11.8], "900 to 1000": [6.3, 0.16, 0.9, 0.13, 14.2], "1000 to 1100": [4.0, 0.165, 0.4, 0.09, 9.4], "1100 to 1200": [1.2, 0.094, 0.1, 0.04, 2.6], "1200 to 1300": [0.1, 0.062, 0.0, 0.02, 0.2]}}, "dielectric_response": {"method": "Perturbation theory in r²SCAN+rVV10 by our DFT code, on a shifted 2×2×2 mesh, with the ions' part from the harmonic modes at Γ. One soft mode can dominate that part in a cell, so these are medians over every cell.", "known_error": "These weren't themselves checked against measurements. In 356 oxide cells both constants were a median 2% above those of a method in VASP, whose static constant erred by about 25% against measured oxides. That one was 1.6 to 1.8 times too high for five of nine films with much La or Zr, and only 0.4 to 0.6 of the four highest measured constants, those of Nb₂O₅, SrTa₂O₆, LaLuO₃ and a bismuth borate.", "electronic_dielectric_constant": 2.81, "static_dielectric_constant": 9.44, "mean_born_charges_e": {"Al": 2.77, "Ge": 3.34, "La": 3.94, "O": -1.8, "Si": 3.19}}, "run_times": ["r²SCAN+rVV10 relaxation, perturbation theory with a field and Allen–Feldman sums in our DFT code, 6 runs (98 to 103 atoms): 370 to 597 s each on 16 vCPUs (AMD EPYC)."]}